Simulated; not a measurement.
{"formula": "Hf4C2S", "space_group": "R-3m", "property": "plasma frequency and Fermi velocity", "method": {"name": "r²SCAN", "program": "The DFT code and BoltzTraP2 26.3.1", "known_error": "In our tests on 28 metals, its plasma frequencies missed the measured ones by 13% in the median and were mostly too high, most of all in the magnets Fe and FeSn, at 1.7 and 2.6 times the measured."}, "notes": ["BoltzTraP2 interpolated the bands from 515 irreducible k-points. The sums over the Fermi surface are at 300 K, without spin–orbit coupling. The plasma frequency is Drude's, unscreened. All electrons are taken to have one mean free path λ, which isn't calculated. Correlations that make electrons heavier are left out.", "These are the figures of the magnetic order that is given, and can change much with that order."], "caution": "The crystal's structure or ground state is in some doubt; see the notes after the results.", "values": {"plasma_frequency_eV": 2.29, "rms_fermi_velocity_1e5_m_per_s": 3.47, "resistivity_times_mean_free_path_1e-16_ohm_m2": 36.0, "lowest_plasma_frequency_eV": 1.05, "highest_plasma_frequency_eV": 2.71, "resistivity_times_mean_free_path_along_best_axis_1e-16_ohm_m2": 26.1, "resistivity_times_mean_free_path_along_worst_axis_1e-16_ohm_m2": 152, "spin_polarisation_of_current_percent": 25}, "structure": {"cell": {"a": 3.345, "c": 33.751}, "sites": [["Hf", "6c", 0, 0, 0.1271], ["Hf", "6c", 0, 0, 0.2789], ["C", "6c", 0, 0, 0.4218], ["S", "3a", 0, 0, 0]], "relaxed_in": "r²SCAN", "starting_structure": "a calculated one from the Alexandria database"}, "ground_state": {"method": "r²SCAN", "program": "dft", "energy_above_hull_meV_per_atom": 39, "magnetic_order": "ferromagnetic", "kind_of_order_is_decided_in_this_method": false}, "notes_on_the_results": {"notes": ["The plasma frequency is 2.71 eV in the ab plane and 1.05 along c, with a root mean square of 2.29.", "The resistivity times λ is 26.1 × 10⁻¹⁶ Ω m² in the ab plane and 152 along c, with a harmonic mean of 36.0.", "The mean plasma frequency is 1.82 eV for the majority spin and 1.40 eV for the minority spin, which add in squares. In these sums the two spins have 0.21 and 0.05 states per eV and atom, with root-mean-square velocities of 3.07 and 4.77 × 10⁵ m/s. With one relaxation time, the current's spin polarisation is 25%, in favour of the majority spin.", "The remaining notes are on the crystal's structure and ground state.", "The magnetic order is undecided, since a rougher run with opposed spins, which are slight within the atomic spheres, ended near or below parallel spins and wasn't followed up. DFT often gives a metal weak moments that the real one lacks, so this one's may not be real."]}, "run_times": {"this_property": ["r²SCAN single point with band energies, 5 runs (7 atoms, 1,024 k-points, spin-polarised): from 16 s (bands at 88 k-points) to 26 s (bands at 320 k-points) on 16 vCPUs (AMD EPYC), summing to 1.7 min.", "BoltzTraP2, band interpolation and Boltzmann transport, 3 runs (7 atoms, 6 bands): from 3 s (88 irreducible k-points) to 4 s (515 irreducible k-points) on 4 vCPUs (AMD EPYC), summing to 11 s.", "Together these used 28 vCPU-minutes."]}}